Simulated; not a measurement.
{"formula": "CuInSb2S5", "space_group": "Cmc2_1", "property": "Bader charges", "method": {"name": "r²SCAN, with Bader's analysis of the density", "program": "our DFT code", "known_error": "In our tests on over 100 crystals, our DFT code's and VASP's mean charges of an element differed by 0.01 e in the median, and by about 0.3 e at most, in perchlorates, where our DFT code's match a calculation with all the electrons."}, "notes": ["Sites are numbered by element in the order of the structure's list, and are given only where an element's atoms differ by 0.05 e or more.", "A Bader charge is not an oxidation state: in a salt it's usually smaller, and in an alloy it also counts how the atoms share the space.", "Our own script averages the atoms' charges, and gives any maximum of the density on a bond between two like atoms of a non-metal or metalloid to those atoms.", "The values leave out spin–orbit coupling.", "The remaining notes are on the crystal's structure and ground state.", "r²SCAN puts Cu's and Ag's filled d levels too high, so such a compound's gap is typically 0.6 to 1.1 eV too narrow, and can close."], "values": {"mean_charges_e": {"Cu": 0.55, "In": 1.36, "Sb": 1.25, "S": -0.88}, "charges_of_unlike_sites_e": {"S1": -0.88, "S2": -0.87, "S3": -0.89, "S4": -0.94, "S5": -0.84}, "mean_basin_volumes_Å3": {"Cu": 13.2, "In": 16.4, "Sb": 22.2, "S": 25.3}}, "structure": {"cell": {"a": 3.748, "b": 17.716, "c": 12.089}, "sites": [["Cu", "4a", 0, 0.0635, 0], ["In", "4a", 0, 0.2774, 0.4442], ["Sb", "4a", 0, 0.3991, 0.2075], ["Sb", "4a", 0, 0.406, 0.8001], ["S", "4a", 0, 0.0042, 0.1671], ["S", "4a", 0, 0.1325, 0.4392], ["S", "4a", 0, 0.1854, 0.0698], ["S", "4a", 0, 0.2032, 0.7824], ["S", "4a", 0, 0.4647, 0.3965]], "relaxed_in": "r²SCAN", "starting_structure": "a calculated one from the Alexandria database"}, "ground_state": {"method": "r²SCAN", "program": "our DFT code", "energy_above_hull_meV_per_atom": 74, "magnetic_order": "none"}, "run_times": {"this_property": ["Our DFT code, r²SCAN single point with Bader charges (18 atoms, 120 k-points): 55 s on 4 vCPUs (AMD EPYC)."]}}